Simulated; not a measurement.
{"formula": "Sr2YAlTe5", "space_group": "Cmc2_1", "property": "point defect", "of": {"defect": "Li on Sr's site", "site": ["Sr", "4a", 0, 0.1237, 0.3566]}, "method": {"name": "DD-RSH-CAM supercell at one k-point, with the atoms held where r²SCAN+rVV10 left them after a search in PBEsol, and corrected for its size", "program": "VASP 6.6.1, with our DFT code for the band gap and the permittivities, and pydefect 0.10.1 for the correction", "known_error": "Four deep acceptors' levels were 0.4 to 1.2 eV deeper than measured."}, "notes": ["VASP then ran DD-RSH-CAM on four of the defect's structures and on the perfect cell, with the atoms held. Those are the states that were stable in r²SCAN or might become so, and the hybrid hasn't tested any other charge. The valence-band top is the perfect cell's highest level, moved by r²SCAN's step from its k-point to the true top, and the gap of 2.0 eV is DD-RSH-CAM's by our DFT code. These values leave out spin–orbit coupling, which narrows the ground state's gap by 0.24 eV. DD-RSH-CAM's share of exact exchange falls from 100% at short range to 14% at long range, which is the inverse of the crystal's electronic permittivity, and is half way between at 0.4 Å.", "This Li has no valence electron left to give once the defect's charge is −1, so at +1 the further holes are on the host's atoms. Only the nearest neighbours are listed, so longer bonds may be left out.", "The remaining notes are on the crystal's structure and ground state.", "The gap in r²SCAN+rVV10 is typically 20 to 30% too narrow, by our tests.", "With spin–orbit coupling a gap in r²SCAN+rVV10 is usually too narrow, so it needn't be nearer the real one than the gap without."], "caution": "Some of these results are doubtful; see the notes after them.", "values": {"host_band_gap_eV": 2.0, "stable_charges": [1, -1], "further_charges_may_be_stable": true, "transition_levels": [{"charges": "+1/-1", "above_valence_band_eV": 0.35, "below_conduction_band_eV": 1.66}]}, "structure": {"cell": {"a": 4.361, "b": 19.802, "c": 13.788}, "sites": [["Sr", "4a", 0, 0.1196, 0], ["Sr", "4a", 0, 0.1237, 0.3566], ["Y", "4a", 0, 0.2044, 0.6563], ["Al", "4a", 0, 0.4393, 0.255], ["Te", "4a", 0, 0.0429, 0.6451], ["Te", "4a", 0, 0.2945, 0.0046], ["Te", "4a", 0, 0.3124, 0.3172], ["Te", "4a", 0, 0.3554, 0.6767], ["Te", "4a", 0, 0.5014, 0.4177]], "relaxed_in": "r²SCAN+rVV10", "starting_structure": "a calculated one from the Alexandria database"}, "ground_state": {"method": "r²SCAN+rVV10", "program": "our DFT code", "energy_above_hull_meV_per_atom": 9, "magnetic_order": "none"}, "notes_on_the_results": {"notes": ["Charges from +1 to −1 were calculated, in a supercell of 54 atoms whose images lie 11.9 Å apart. There, at one mean-value k-point, away from Γ, VASP relaxed ten defect structures with PBEsol, and then, with r²SCAN+rVV10, the best at each charge that the defect held. A relaxation stops, often at its first step in the second functional, once it is predicted to gain under 4 meV more in the first or 8 meV in the second, and that gain is counted. One that runs out of steps may have up to 50 meV left. The size correction (after Kumagai and Oba) uses a static permittivity of 13.4 to 14.5 by axis. Of two sites it is on the one that is lowest at a charge of −1, by 0.04 eV in PBEsol. Its other charges were started only there, and on another site its levels may differ.", "As the Fermi level rises through the gap, the defect's charge goes from +1 to −1. (+1/−1) lies 0.35 eV above the valence-band top and 1.66 eV below the conduction-band bottom. It takes more than one electron at once, but there the charge 0 lies 0.07 eV higher, so near that a negative U isn't shown.", "Counting from the valence-band top, the study from r²SCAN+rVV10's energies, in HSE06's gap of 1.8 eV, has (+1/0) at 0.15 eV; (0/−1) at 0.16 eV. That puts (+1/0) 1.61 eV and (0/−1) 1.60 eV below HSE06's conduction-band bottom. That study's energy at a charge of 0 isn't plain r²SCAN's, whose self-interaction tends to spread a carrier. The trapped hole's energy is taken from its orbital, as calculated in the same structure without that carrier.", "At a charge of −1, it has 5 Te at 3.00 to 3.10 Å and 2 Al at 3.51 Å, where Sr had 7 Te at 3.33 to 3.77 Å (of which 3 Te are now 4.53 to 4.73 Å away), and lies 1.3 Å off the site. At a charge of +1, it has 5 Te at 2.91 to 3.14 Å, where Sr had 7 Te at 3.33 to 3.77 Å (of which 3 Te are now 3.83 to 4.69 Å away), and lies 1.3 Å off the site, and 2 Te atoms have moved 0.7 to 0.9 Å towards the defect's site, and two Te have formed a bond of 2.86 Å."]}, "run_times": {"this_property": ["Our DFT code, r²SCAN DFPT permittivity and Born charges with their ground state (18 atoms, 24 k-points, 162-point k-mesh for the density and further k-points of its own for the field's response): 5.2 min on 16 vCPUs (Intel Xeon).", "Our DFT code, RPA@r²SCAN dielectric matrix at one q-point with its ground state (18 atoms, 3 k-points, 2,484 empty bands, 100 eV screening cutoff): 5.6 min on 16 vCPUs (Intel Xeon).", "Our DFT code, DD-RSH-CAM single point (18 atoms, 24 k-points): 3.0 min on 32 vCPUs (Intel Xeon).", "Our DFT code, r²SCAN single point, 2 runs (18 atoms): 27 s (20 k-points) and 69 s (80 k-points) on 4 vCPUs (AMD EPYC).", "Our DFT code, r²SCAN single point with band energies (18 atoms, 20 k-points, bands at 54 k-points): 29 s on 16 vCPUs (AMD EPYC).", "Our DFT code, r²SCAN single point with band energies, 3 runs (18 atoms): from 31 s (20 k-points, bands at 10 k-points) to 64 s (60 k-points, bands at 4 k-points) on 4 vCPUs, summing to 2.1 min.", "Our DFT code, HSE06 single point (18 atoms, 24 k-points): 4.6 min on 32 vCPUs (Intel Xeon).", "Our DFT code, r²SCAN DFPT Γ-point phonons, permittivity and Born charges with their ground state (18 atoms, 24 k-points, 162-point k-mesh for the density and further k-points of its own for the field's response): 4.7 min on 16 vCPUs (Intel Xeon).", "pydefect, finite-size charge corrections, 14 runs: 2 to 4 s each on 4 vCPUs, summing to 37 s.", "Its runs, timed or not, include those on the perfect crystal, and the semilocal search for the defect's structures."]}}